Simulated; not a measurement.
{"formula": "Ge", "space_group": "P6_3/mmc", "property": "point defect", "of": {"defect": "As on Ge's site"}, "method": {"name": "HSE06 supercell at one k-point, with the atoms held where r²SCAN left them after a search in PBEsol, and corrected for its size", "program": "VASP 6.6.1, with our DFT code for the band gap and the permittivities, and pydefect 0.10.1 for the correction", "known_error": "Twenty donors' levels were 0.13 eV from measured ones on average, but the eight deeper than 0.1 eV were 0.3 off and the worst 1.2; those tests had no host whose gap r²SCAN closes."}, "notes": ["A shallow level's depth isn't the hybrid's own, since the model takes its mass and permittivity from the study in r²SCAN."], "caution": "Some of these results are doubtful; see the notes after them.", "structure": {"cell": {"a": 3.996, "c": 6.603}, "sites": [["Ge", "4f", "1/3", "2/3", 0.063]], "relaxed_in": "r²SCAN", "starting_structure": "a calculated one from the Materials Project"}, "values": {"host_band_gap_eV": 0.39, "stable_charges": [1, 0], "further_charges_may_be_stable": true, "transition_levels": [{"charges": "+1/0", "above_valence_band_eV": 0.39, "below_conduction_band_eV": 0.0, "kind": "shallow donor"}]}, "measured": ["Measured on Ge (Fd-3m): defect level below the conduction band 0.013 eV (for As, donor, substitutional).", "Measured on Ge (diamond, Fd-3m): defect level below the conduction band 0.014 eV (for As, donor).", "Measured on Ge (Fd-3m): defect level below the conduction band 14.04 meV (for As, substitutional donor).", "Measured on Ge (Fd-3m): defect level below the conduction band 14.04 meV (for As, donor).", "Measured on Ge (Fd-3m): defect level below the conduction band 0.014 eV (for As, donor, ground state)."], "ground_state": {"method": "r²SCAN", "program": "our DFT code", "energy_above_hull_meV_per_atom": 16, "magnetic_order": "none"}, "notes_on_the_results": {"notes": ["Charges from +1 to −1 were calculated, in a supercell of 48 atoms whose images lie 10.4 Å apart. There, at one mean-value k-point, away from Γ, VASP relaxed ten defect structures with PBEsol, and then, with r²SCAN, the best at each charge that the defect held. A relaxation stops, often at its first step in the second functional, once it is predicted to gain under 4 meV more in the first or 8 meV in the second, and that gain is counted. One that runs out of steps may have up to 50 meV left. The size correction (after Kumagai and Oba) uses a static permittivity of 13.9 to 15.6 by axis, from our DFT code's perturbation theory with r²SCAN. That functional gives this crystal a direct gap of only 0.10 eV, so the permittivity is a rough one, from a coarse k-mesh that avoids the points of high symmetry.", "VASP then ran HSE06 on two of the defect's structures and on the perfect cell, with the atoms held. Those are the states that were stable in r²SCAN or might become so, and the hybrid hasn't tested any other charge. The valence-band top is the perfect cell's highest level, moved by r²SCAN's step from its k-point to the true top, and the gap of 0.4 eV is HSE06's by our DFT code.", "As the Fermi level rises through the gap, the defect's charge goes from +1 to 0. (+1/0) is shallow: no deeper state of its electron was found, and a hydrogen-like model with a calculated band mass of 0.12 free-electron masses binds it by under 0.01 eV. No negative state was found to be stable in the gap.", "Counting from the valence-band top, the study from r²SCAN's energies, in the same gap, has (+1/0) shallow, under 0.01 eV from the conduction-band bottom by a hydrogen-like model.", "At a charge of +1, it has 4 Ge at 2.48 to 2.52 Å, where Ge had 4 Ge at 2.46 Å.", "A DX centre isn't ruled out, since the search has missed that deep state of charge −1 in other such donors. With so narrow a gap in r²SCAN the bands are far from parabolic, so the band mass is rough, and so is a shallow level's depth. Only the nearest neighbours are listed, so longer bonds may be left out.", "The remaining notes are on the crystal's structure and ground state.", "Another structure of this formula, a measured one (COD 9011999) in space group Fd-3m, lies 15 meV per atom below the crystal.", "In r²SCAN, a gap as narrow as this crystal's is often half the real one, or less."]}, "run_times": {"this_property": ["Our DFT code, r²SCAN single point, 2 runs (4 atoms): 5 s (144 k-points) and 12 s (2,890 k-points) on 4 vCPUs (AMD EPYC).", "Our DFT code, HSE06 single point with band energies, 3 runs (4 atoms, 196 k-points): from 17 s (bands at 1 k-point) to 19 s (bands at 3 k-points) on 16 vCPUs (AMD EPYC), summing to 55 s.", "Our DFT code, r²SCAN single point with band energies (4 atoms, 320 k-points, bands at 4 k-points): 4 s on 4 vCPUs (AMD EPYC).", "Our DFT code, r²SCAN DFPT permittivity and Born charges with their ground state (4 atoms, 144 k-points): 2.2 min on 4 vCPUs (AMD EPYC).", "Our DFT code, r²SCAN DFPT Γ-point phonons with their ground state (4 atoms, 144 k-points): 3.0 min on 4 vCPUs (AMD EPYC).", "pydefect, finite-size charge corrections, 10 runs: 2 to 3 s each on 4 vCPUs (AMD EPYC), summing to 21 s.", "Its runs, timed or not, include those on the perfect crystal, and the semilocal search for the defect's structures."]}}